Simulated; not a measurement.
{"formula": "ZrNiRhZn", "space_group": "F-43m", "property": "plasma frequency and Fermi velocity", "method": {"name": "r²SCAN", "program": "The DFT code and BoltzTraP2 26.3.1", "known_error": "In our tests on 28 metals, its plasma frequencies missed the measured ones by 13% in the median and were mostly too high, most of all in the magnets Fe and FeSn, at 1.7 and 2.6 times the measured."}, "notes": ["BoltzTraP2 interpolated the bands from 120 irreducible k-points. The sums over the Fermi surface are at 300 K, without spin–orbit coupling. The plasma frequency is Drude's, unscreened. All electrons are taken to have one mean free path λ, which isn't calculated. Correlations that make electrons heavier are left out."], "values": {"plasma_frequency_eV": 5.07, "rms_fermi_velocity_1e5_m_per_s": 4.62, "resistivity_times_mean_free_path_1e-16_ohm_m2": 9.34}, "structure": {"cell": {"a": 6.177}, "sites": [["Zr", "4a", 0, 0, 0], ["Ni", "4c", 0.25, 0.25, 0.25], ["Rh", "4d", 0.75, 0.75, 0.75], ["Zn", "4b", 0.5, 0.5, 0.5]], "relaxed_in": "r²SCAN", "starting_structure": "a calculated one from the Open Quantum Materials Database"}, "ground_state": {"method": "r²SCAN", "program": "dft", "energy_above_hull_meV_per_atom": 79, "magnetic_order": "none"}, "notes_on_the_results": {"notes": ["On their own k-mesh, these sums have 0.68 states per eV and atom at the Fermi level."]}, "run_times": {"this_property": ["r²SCAN single point with band energies, 3 runs (4 atoms, 9×9×9 k-mesh): from 8 s (bands at 56 k-points) to 26 s (bands at 320 k-points) on 4 vCPUs (Intel Xeon), summing to 43 s.", "BoltzTraP2, band interpolation and Boltzmann transport, 2 runs (4 atoms, 3 bands): 4 s (56 irreducible k-points) and 4 s (120 irreducible k-points) on 4 vCPUs (AMD EPYC).", "Together these used 3.4 vCPU-minutes."]}}